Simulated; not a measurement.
{"formula": "WNiB", "space_group": "Pnma", "property": "optical response and colour of a metal", "method": {"name": "r²SCAN", "program": "dft", "known_error": "In our tests on 21 metals, its reflectance near 633 nm missed the measured one by 4 percentage points in the median, but by 19 to 28 in copper, TiN and AuAl₂, and in an earlier test by 38 in VN."}, "notes": ["The spectrum is that of independent particles, without local fields or spin–orbit coupling. The free electrons' damping isn't calculated, but taken as 0.1 eV. The transitions between bands are smeared by 0.1 eV, and their lifetimes, which would smooth peaks and dips, are left out.", "A reflectance is a flat surface's at normal incidence, and the colour is that of its mirror reflection in daylight. They and ε are means over polarisations. The film is free-standing and has that mean ε, and the sunlight is AM1.5G. The sphere is far smaller than the wavelength, and a value for a range is a mean over photon energy.", "The lowest plasmon is taken as the first energy at which ε₁ rises through zero with an ε₂ under 2, or under 5 if that zero is sharp."], "values": {"unscreened_plasma_energy_of_free_electrons_eV": 3.23, "least_unscreened_plasma_energy_over_polarisations_eV": 3.15, "polarisation_of_plasmon_and_onset": "none, as they are those of the mean ε", "lowest_plasmon_eV": null, "interband_onset_eV": null, "reflectance_percent": {"450 nm": 51, "550 nm": 54, "633 nm": 56, "650 nm": 57}, "permittivity_at_633_nm": {"ε1": 6.9, "ε2": 29}, "interband_ε2": {"0.5 eV": 55, "0.75 eV": 35, "1 eV": 23, "1.25 eV": 26, "1.5 eV": 29, "2 eV": 28, "3 eV": 21, "5 eV": 11}, "colour_CIELAB": {"L*": 79, "a*": 0, "b*": 3, "C*": 3}, "sunlight_absorbed_by_an_opaque_piece_percent": 44, "daylight_through_a_10_nm_film_percent": 17, "width_of_hyperbolic_range_eV": 0.0, "absorption_of_a_small_sphere_in_water_um2_per_um3": {"400 to 700 nm": 10, "700 to 1350 nm": 3.7}, "mean_interband_ε2_from_800_to_2500_nm": 31}, "structure": {"cell": {"a": 5.706, "b": 3.254, "c": 6.606}, "sites": [["W", "4c", 0.0285, 0.25, 0.1695], ["Ni", "4c", 0.1454, 0.25, 0.5581], ["B", "4c", 0.2708, 0.25, 0.87]], "relaxed_in": "r²SCAN", "starting_structure": "a calculated one from the Alexandria database"}, "ground_state": {"method": "r²SCAN", "program": "dft", "energy_above_hull_meV_per_atom": 14, "magnetic_order": "none"}, "notes_on_the_results": {"notes": ["The free electrons' plasma energy is 3.23 eV (3.3 along a, 3.1 along b and 3.3 along c). The mean ε₁ first rises through zero at 0.84 eV, but with an ε₂ of 31 that is too damped to count as a plasmon. The mean ε has no plasmon up to 24 eV.", "Up to 8 eV, the mean ε₂ of the transitions between bands has a local peak of 30 at 1.7 eV. It is already over 1 at 0.3 eV, the lowest energy that is looked at, so no onset is given.", "At 633 nm, depending on the polarisation, it reflects 52% along a, 55% along b and 61% along c, a contrast of 8 points by the unrounded values.", "The absorption of a small sphere of it in water has no strong, clear peak between 0.5 and 5 eV, but rises to 43 μm² per μm³ by 5 eV. The sphere's plasmon needs ε₁ near −3.5 and a small ε₂.", "From 3.00 eV to 6.22 eV, ε₁ is negative for one polarisation and positive for another, and that is the widest of several such stretches. But to count as hyperbolic it has to be larger in size than ε₂ in both, and no such range is 0.05 eV wide. Within that stretch it comes nearest at 3.96 eV, where ε is 1.2 + 15i along a, 2.7 + 13i along b and −2.8 + 13i along c."]}, "run_times": {"this_property": ["r²SCAN single point with independent-particle optics (12 atoms, 480 k-points, 240-point k-mesh for the optics, 154 bands, k·p interpolation between the k-points): 2.1 min on 4 vCPUs (AMD EPYC)."]}}